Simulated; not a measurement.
{"formula": "V2Ru3In", "space_group": "P4/mmm", "property": "Bader charges", "method": {"name": "r²SCAN, with Bader's analysis of the density", "program": "our DFT code", "known_error": "In our tests on over 100 crystals, our DFT code's and VASP's mean charges of an element differed by 0.01 e in the median, and by about 0.3 e at most, in perchlorates, where our DFT code's match a calculation with all the electrons."}, "notes": ["Sites are numbered by element in the order of the structure's list, and are given only where an element's atoms differ by 0.05 e or more.", "A Bader charge is not an oxidation state: in a salt it's usually smaller, and in an alloy it also counts how the atoms share the space.", "Our own script averages the atoms' charges, and gives any maximum of the density on a bond between two like atoms of a non-metal or metalloid to those atoms.", "Electrons between the atoms, as in an electride, count as an atom's unless the density has a maximum there."], "caution": "The crystal's structure or ground state is in some doubt; see the notes after the results.", "structure": {"cell": {"a": 3.012, "c": 9.566}, "sites": [["V", "2g", 0, 0, 0.1598], ["Ru", "1c", 0.5, 0.5, 0], ["Ru", "2h", 0.5, 0.5, 0.2994], ["In", "1b", 0, 0, 0.5]], "relaxed_in": "r²SCAN", "starting_structure": "a calculated one from the Alexandria database"}, "values": {"mean_charges_e": {"V": 1.17, "Ru": -0.91, "In": 0.4}, "charges_of_unlike_sites_e": {"Ru1": -0.99, "Ru2": -0.88}, "mean_basin_volumes_Å3": {"V": 9.1, "Ru": 17.5, "In": 16.1}}, "ground_state": {"method": "r²SCAN", "program": "our DFT code", "energy_above_hull_meV_per_atom": 0, "magnetic_order": "ferromagnetic", "kind_of_order_is_decided_in_this_method": false}, "notes_on_the_results": {"notes": ["The remaining notes are on the crystal's structure and ground state.", "The magnetic order is undecided, since the lowest states are too close to rank with confidence. DFT often gives a metal weak moments that the real one lacks, so this one's may not be real."]}, "run_times": {"this_property": ["Our DFT code, r²SCAN single point with Bader charges (6 atoms, 1,024 k-points, spin-polarised): 61 s on 4 vCPUs (AMD EPYC)."]}}